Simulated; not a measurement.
{"material": "amorphous Dy₂Si₂O₇ on GaN", "family": "amorphous insulators on GaN and silicon carbide", "design": {"channel": "GaN", "host": "Dy", "guest": "Si", "share": 0.5, "nitrogen": 0}, "what": "one periodic stack of amorphous Dy₂Si₂O₇ and GaN(0001), with two interfaces", "formula": "Dy20Ga120H18N120O79Si20", "method": "Quenched from the melt with the learned potential PET-MAD, and partly relaxed in r²SCAN (our DFT code) with the channel's inner planes held. The barriers use this stack's line-up, HSE06 edges for the channel, and dielectric-dependent PBE0 edges for the vibrating glass. The channel is two mirrored halves, whose backs are capped with hydrogen and face each other across a gap.", "check_against_measurements": {"summary": "Barriers for holes were compared with 18 photoemission values from three groups, mostly of simple oxides on GaN. A change of insulator within one group's values was 0.63 eV off, against 1.03 eV for predicting no change, but among the metal oxides alone it was hardly better than predicting no change. Barriers for electrons failed the same check (1.6 eV off, no better than no change), and oxynitrides, the interface's own dipole and the other properties are unchecked.", "properties": {"barrier for holes": {"bar": "missed, with an error in a change of 0.63 eV, where 0.5 was allowed and predicting no change gives 1.03", "least_change_taken_as_resolved": "0.65 eV"}}, "failed": {"barrier for electrons": "an error in a change of 1.63 eV, against a bar of 0.50 and 1.60 for predicting no change"}}, "known_limit": "Against 12 measured cases on GaN and SiC, ten of this method's conduction edges were within about 0.8 eV, as often high as low. MgO's was about 3 eV too low, and that of an oxide of Al and Ti 1.5 eV too high. So a change in the barrier for electrons between insulators was no better than predicting none. Where our DFT code holds a lanthanide's 4f shell in the core, it uses pslibrary's PAW files with an added f projector. That projector was set by agreement with VASP, so a repeat in VASP isn't wholly independent.", "caveats": ["The learned potential treated Dy as Y. DFT has Dy with its 4f shell in the core, so the edges leave out any 4f levels.", "By our own rule, a cell is partly crystallised if its cations' strongest Bragg peak is over half a perfect crystal's. Glassy ones have 0.15 to 0.4 of it, and some lie between.", "The hybrid's gaps of these glasses can miss those of real films by about 2 eV either way. Silica's is 9.9 eV against a measured 8.9 (Afanas'ev and Stesmans, 2000), and MgO's barriers on GaN are 2.3 eV for holes and 0.1 for electrons, against a measured 1.2 and 2.8 (Supardan and colleagues, 2019)."], "against_photoemission": "This very pair wasn't compared. In the check's SiO₂ on GaN, the barrier for holes is within 0.1 eV of the median of 2 series of measurements (whose values span 1.2 eV). This design may miss by another amount.", "quench_ps": 13.8, "partly_crystallised": false, "strongest_bragg_peak_of_the_cations": 0.16, "barriers_ev": {"electrons": 2.523, "holes": 1.581}, "r2scan_gap_at_one_k_point_ev": 2.376, "largest_force_left_ev_angstrom": 0.081, "structure_from_learned_potential": {"lattice_angstrom": [[9.567, 5.524, 0.0], [-9.567, 5.524, 0.0], [0.0, 0.0, 47.064]], "sites_fractional": [["Ga", 0.9923, 0.5008, 0.593], ["Ga", 0.1675, 0.8388, 0.5895], ["Ga", 0.9923, 0.0011, 0.5955], ["Ga", 0.1625, 0.3348, 0.5949], ["Ga", 0.3292, 0.6675, 0.5964], ["Ga", 0.3296, 0.1722, 0.5952], ["Ga", 0.5032, 0.506, 0.5965], ["Ga", 0.6594, 0.8349, 0.6003], ["Ga", 0.5018, 0.0081, 0.598], ["Ga", 0.6656, 0.3414, 0.5983], ["Ga", 0.833, 0.672, 0.5918], ["Ga", 0.8295, 0.1706, 0.6001], ["N", 0.1647, 0.6702, 0.5814], ["N", 0.3345, 0.0059, 0.5826], ["N", 0.1602, 0.168, 0.582], ["N", 0.3333, 0.5026, 0.5834], ["N", 0.4934, 0.8367, 0.5838], ["N", 0.4991, 0.3367, 0.5827], ["N", 0.6656, 0.6751, 0.5818], ["N", 0.8242, 0.0021, 0.5839], ["N", 0.6668, 0.1749, 0.5844], ["N", 0.8277, 0.501, 0.5808], ["N", 0.0019, 0.8396, 0.5813], ["N", 0.9942, 0.3319, 0.5819], ["Ga", 0.167, 0.6661, 0.5399], ["Ga", 0.3359, 0.0024, 0.5405], ["Ga", 0.1656, 0.1668, 0.5408], ["Ga", 0.3339, 0.5002, 0.5413], ["Ga", 0.5, 0.8341, 0.542], ["Ga", 0.5011, 0.3344, 0.5413], ["Ga", 0.6653, 0.6685, 0.5409], ["Ga", 0.8305, 0.0002, 0.5422], ["Ga", 0.6679, 0.1686, 0.5422], ["Ga", 0.8316, 0.4987, 0.5401], ["Ga", 0.9994, 0.8345, 0.5395], ["Ga", 0.9982, 0.3312, 0.5409], ["N", 0.0, 0.5, 0.5274], ["N", 0.1667, 0.8333, 0.5274], ["N", 0.0, 0.0, 0.5274], ["N", 0.1667, 0.3333, 0.5274], ["N", 0.3333, 0.6667, 0.5274], ["N", 0.3333, 0.1667, 0.5274], ["N", 0.5, 0.5, 0.5274], ["N", 0.6667, 0.8333, 0.5274], ["N", 0.5, 0.0, 0.5274], ["N", 0.6667, 0.3333, 0.5274], ["N", 0.8333, 0.6667, 0.5274], ["N", 0.8333, 0.1667, 0.5274], ["Ga", 0.0, 0.5, 0.4858], ["Ga", 0.1667, 0.8333, 0.4858], ["Ga", 0.0, 0.0, 0.4858], ["Ga", 0.1667, 0.3333, 0.4858], ["Ga", 0.3333, 0.6667, 0.4858], ["Ga", 0.3333, 0.1667, 0.4858], ["Ga", 0.5, 0.5, 0.4858], ["Ga", 0.6667, 0.8333, 0.4858], ["Ga", 0.5, 0.0, 0.4858], ["Ga", 0.6667, 0.3333, 0.4858], ["Ga", 0.8333, 0.6667, 0.4858], ["Ga", 0.8333, 0.1667, 0.4858], ["N", 0.1667, 0.6667, 0.4722], ["N", 0.3333, 1.0, 0.4722], ["N", 0.1667, 0.1667, 0.4722], ["N", 0.3333, 0.5, 0.4722], ["N", 0.5, 0.8333, 0.4722], ["N", 0.5, 0.3333, 0.4722], ["N", 0.6667, 0.6667, 0.4722], ["N", 0.8333, 1.0, 0.4722], ["N", 0.6667, 0.1667, 0.4722], ["N", 0.8333, 0.5, 0.4722], ["N", 0.0, 0.8333, 0.4722], ["N", 1.0, 0.3333, 0.4722], ["Ga", 0.1667, 0.6667, 0.4306], ["Ga", 0.3333, 1.0, 0.4306], ["Ga", 0.1667, 0.1667, 0.4306], ["Ga", 0.3333, 0.5, 0.4306], ["Ga", 0.5, 0.8333, 0.4306], ["Ga", 0.5, 0.3333, 0.4306], ["Ga", 0.6667, 0.6667, 0.4306], ["Ga", 0.8333, 1.0, 0.4306], ["Ga", 0.6667, 0.1667, 0.4306], ["Ga", 0.8333, 0.5, 0.4306], ["Ga", 0.0, 0.8333, 0.4306], ["Ga", 1.0, 0.3333, 0.4306], ["N", 0.0, 0.5, 0.417], ["N", 0.1667, 0.8333, 0.417], ["N", 0.0, 0.0, 0.417], ["N", 0.1667, 0.3333, 0.417], ["N", 0.3333, 0.6667, 0.417], ["N", 0.3333, 0.1667, 0.417], ["N", 0.5, 0.5, 0.417], ["N", 0.6667, 0.8333, 0.417], ["N", 0.5, 0.0, 0.417], ["N", 0.6667, 0.3333, 0.417], ["N", 0.8333, 0.6667, 0.417], ["N", 0.8333, 0.1667, 0.417], ["Ga", 0.0, 0.5, 0.3754], ["Ga", 0.1667, 0.8333, 0.3754], ["Ga", 0.0, 0.0, 0.3754], ["Ga", 0.1667, 0.3333, 0.3754], ["Ga", 0.3333, 0.6667, 0.3754], ["Ga", 0.3333, 0.1667, 0.3754], ["Ga", 0.5, 0.5, 0.3754], ["Ga", 0.6667, 0.8333, 0.3754], ["Ga", 0.5, 0.0, 0.3754], ["Ga", 0.6667, 0.3333, 0.3754], ["Ga", 0.8333, 0.6667, 0.3754], ["Ga", 0.8333, 0.1667, 0.3754], ["N", 0.1667, 0.6667, 0.3618], ["N", 0.3333, 1.0, 0.3618], ["N", 0.1667, 0.1667, 0.3618], ["N", 0.3333, 0.5, 0.3618], ["N", 0.5, 0.8333, 0.3618], ["N", 0.5, 0.3333, 0.3618], ["N", 0.6667, 0.6667, 0.3618], ["N", 0.8333, 1.0, 0.3618], ["N", 0.6667, 0.1667, 0.3618], ["N", 0.8333, 0.5, 0.3618], ["N", 0.0, 0.8333, 0.3618], ["N", 1.0, 0.3333, 0.3618], ["H", 0.3333, 1.0, 0.3402], ["H", 0.1667, 0.1667, 0.3402], ["H", 0.3333, 0.5, 0.3402], ["H", 0.5, 0.8333, 0.3402], ["H", 0.6667, 0.6667, 0.3402], ["H", 0.6667, 0.1667, 0.3402], ["H", 0.8333, 0.5, 0.3402], ["H", 0.0, 0.8333, 0.3402], ["H", 1.0, 0.3333, 0.3402], ["Ga", 0.0004, 0.4977, 0.9986], ["Ga", 0.1759, 0.8367, 0.9973], ["Ga", 0.9997, 0.9969, 0.9979], ["Ga", 0.1685, 0.3317, 0.0032], ["Ga", 0.3335, 0.6615, 0.9982], ["Ga", 0.3365, 0.1651, 0.9997], ["Ga", 0.4998, 0.4978, 0.0036], ["Ga", 0.6693, 0.829, 0.0026], ["Ga", 0.5035, 0.9973, 0.0011], ["Ga", 0.6678, 0.3325, 0.9986], ["Ga", 0.8379, 0.6662, 0.9968], ["Ga", 0.8342, 0.1621, 0.0041], ["N", 0.1684, 0.6651, 0.012], ["N", 0.3383, 0.9994, 0.0135], ["N", 0.1672, 0.1622, 0.0135], ["N", 0.3341, 0.4998, 0.0156], ["N", 0.4989, 0.8279, 0.0135], ["N", 0.502, 0.3308, 0.0139], ["N", 0.6718, 0.6637, 0.0137], ["N", 0.8367, 0.9962, 0.0153], ["N", 0.6668, 0.1666, 0.0143], ["N", 0.8345, 0.4997, 0.0127], ["N", 0.0046, 0.8318, 0.0116], ["N", 0.0006, 0.3325, 0.014], ["Ga", 0.1671, 0.6668, 0.054], ["Ga", 0.3333, 0.9994, 0.0549], ["Ga", 0.1664, 0.165, 0.055], ["Ga", 0.3335, 0.5009, 0.0561], ["Ga", 0.499, 0.832, 0.0551], ["Ga", 0.5004, 0.3321, 0.0553], ["Ga", 0.6687, 0.6665, 0.0553], ["Ga", 0.8348, 0.9994, 0.056], ["Ga", 0.6659, 0.1672, 0.0555], ["Ga", 0.8335, 0.5005, 0.0542], ["Ga", 0.0007, 0.8329, 0.0537], ["Ga", 0.0004, 0.3345, 0.0556], ["N", 0.0, 0.5, 0.0688], ["N", 0.1667, 0.8333, 0.0688], ["N", 0.0, 0.0, 0.0688], ["N", 0.1667, 0.3333, 0.0688], ["N", 0.3333, 0.6667, 0.0688], ["N", 0.3333, 0.1667, 0.0688], ["N", 0.5, 0.5, 0.0688], ["N", 0.6667, 0.8333, 0.0688], ["N", 0.5, 0.0, 0.0688], ["N", 0.6667, 0.3333, 0.0688], ["N", 0.8333, 0.6667, 0.0688], ["N", 0.8333, 0.1667, 0.0688], ["Ga", 0.0, 0.5, 0.1104], ["Ga", 0.1667, 0.8333, 0.1104], ["Ga", 0.0, 0.0, 0.1104], ["Ga", 0.1667, 0.3333, 0.1104], ["Ga", 0.3333, 0.6667, 0.1104], ["Ga", 0.3333, 0.1667, 0.1104], ["Ga", 0.5, 0.5, 0.1104], ["Ga", 0.6667, 0.8333, 0.1104], ["Ga", 0.5, 0.0, 0.1104], ["Ga", 0.6667, 0.3333, 0.1104], ["Ga", 0.8333, 0.6667, 0.1104], ["Ga", 0.8333, 0.1667, 0.1104], ["N", 0.1667, 0.6667, 0.124], ["N", 0.3333, 1.0, 0.124], ["N", 0.1667, 0.1667, 0.124], ["N", 0.3333, 0.5, 0.124], ["N", 0.5, 0.8333, 0.124], ["N", 0.5, 0.3333, 0.124], ["N", 0.6667, 0.6667, 0.124], ["N", 0.8333, 1.0, 0.124], ["N", 0.6667, 0.1667, 0.124], ["N", 0.8333, 0.5, 0.124], ["N", 0.0, 0.8333, 0.124], ["N", 1.0, 0.3333, 0.124], ["Ga", 0.1667, 0.6667, 0.1656], ["Ga", 0.3333, 1.0, 0.1656], ["Ga", 0.1667, 0.1667, 0.1656], ["Ga", 0.3333, 0.5, 0.1656], ["Ga", 0.5, 0.8333, 0.1656], ["Ga", 0.5, 0.3333, 0.1656], ["Ga", 0.6667, 0.6667, 0.1656], ["Ga", 0.8333, 1.0, 0.1656], ["Ga", 0.6667, 0.1667, 0.1656], ["Ga", 0.8333, 0.5, 0.1656], ["Ga", 0.0, 0.8333, 0.1656], ["Ga", 1.0, 0.3333, 0.1656], ["N", 0.0, 0.5, 0.1792], ["N", 0.1667, 0.8333, 0.1792], ["N", 0.0, 0.0, 0.1792], ["N", 0.1667, 0.3333, 0.1792], ["N", 0.3333, 0.6667, 0.1792], ["N", 0.3333, 0.1667, 0.1792], ["N", 0.5, 0.5, 0.1792], ["N", 0.6667, 0.8333, 0.1792], ["N", 0.5, 0.0, 0.1792], ["N", 0.6667, 0.3333, 0.1792], ["N", 0.8333, 0.6667, 0.1792], ["N", 0.8333, 0.1667, 0.1792], ["Ga", 0.0, 0.5, 0.2207], ["Ga", 0.1667, 0.8333, 0.2207], ["Ga", 0.0, 0.0, 0.2207], ["Ga", 0.1667, 0.3333, 0.2207], ["Ga", 0.3333, 0.6667, 0.2207], ["Ga", 0.3333, 0.1667, 0.2207], ["Ga", 0.5, 0.5, 0.2207], ["Ga", 0.6667, 0.8333, 0.2207], ["Ga", 0.5, 0.0, 0.2207], ["Ga", 0.6667, 0.3333, 0.2207], ["Ga", 0.8333, 0.6667, 0.2207], ["Ga", 0.8333, 0.1667, 0.2207], ["N", 0.1667, 0.6667, 0.2343], ["N", 0.3333, 1.0, 0.2343], ["N", 0.1667, 0.1667, 0.2343], ["N", 0.3333, 0.5, 0.2343], ["N", 0.5, 0.8333, 0.2343], ["N", 0.5, 0.3333, 0.2343], ["N", 0.6667, 0.6667, 0.2343], ["N", 0.8333, 1.0, 0.2343], ["N", 0.6667, 0.1667, 0.2343], ["N", 0.8333, 0.5, 0.2343], ["N", 0.0, 0.8333, 0.2343], ["N", 1.0, 0.3333, 0.2343], ["H", 0.3333, 1.0, 0.256], ["H", 0.1667, 0.1667, 0.256], ["H", 0.3333, 0.5, 0.256], ["H", 0.5, 0.8333, 0.256], ["H", 0.6667, 0.6667, 0.256], ["H", 0.6667, 0.1667, 0.256], ["H", 0.8333, 0.5, 0.256], ["H", 0.0, 0.8333, 0.256], ["H", 1.0, 0.3333, 0.256], ["O", 0.5723, 0.9555, 0.6895], ["Dy", 0.0009, 0.4567, 0.866], ["Si", 0.9362, 0.5741, 0.7816], ["O", 0.9692, 0.9778, 0.6337], ["O", 0.2848, 0.9971, 0.8298], ["O", 0.127, 0.5765, 0.7241], ["O", 0.5738, 0.998, 0.8353], ["O", 0.1425, 0.344, 0.8715], ["O", 0.9972, 0.0052, 0.959], ["O", 0.7125, 0.7447, 0.7235], ["O", 0.5729, 0.1729, 0.7177], ["Si", 0.4665, 0.2311, 0.7111], ["O", 0.305, 0.8816, 0.8963], ["Si", 0.8591, 0.8897, 0.7211], ["O", 0.9177, 0.0986, 0.8506], ["O", 0.7291, 0.3298, 0.8562], ["O", 0.0977, 0.7024, 0.7866], ["O", 0.3777, 0.6646, 0.6916], ["O", 0.2474, 0.7211, 0.8495], ["Si", 0.3358, 0.4842, 0.9503], ["Dy", 0.9911, 0.1403, 0.6612], ["O", 0.5117, 0.2246, 0.7781], ["O", 0.4368, 0.7425, 0.8909], ["O", 0.0052, 0.502, 0.6311], ["Dy", 0.1779, 0.1728, 0.9365], ["Si", 0.9888, 0.0107, 0.836], ["O", 0.2769, 0.6376, 0.6358], ["Si", 0.677, 0.3346, 0.8879], ["O", 0.8965, 0.2483, 0.8902], ["Si", 0.2887, 0.1426, 0.8226], ["O", 0.1944, 0.3479, 0.9641], ["O", 0.6208, 0.1817, 0.9039], ["O", 0.4792, 0.494, 0.9643], ["Si", 0.3556, 0.1346, 0.7662], ["O", 0.7391, 0.9728, 0.7931], ["O", 0.2125, 0.9184, 0.652], ["Dy", 0.3726, 0.8455, 0.6634], ["Si", 0.6769, 0.9874, 0.9523], ["O", 0.8073, 0.1353, 0.9651], ["O", 0.5451, 0.3955, 0.7081], ["O", 0.2946, 0.8316, 0.7091], ["O", 0.9336, 0.4282, 0.7729], ["O", 0.6838, 0.3838, 0.6389], ["O", 0.3312, 0.4185, 0.9194], ["Dy", 0.7527, 0.5495, 0.7166], ["O", 0.0163, 0.092, 0.901], ["O", 0.7422, 0.2069, 0.8011], ["O", 0.5032, 0.0301, 0.6367], ["O", 0.426, 0.2793, 0.8347], ["Si", 0.0076, 0.5169, 0.6973], ["O", 0.3375, 0.1552, 0.9609], ["Dy", 0.4927, 0.9637, 0.7365], ["O", 0.8164, 0.5341, 0.8049], ["Si", 0.0062, 0.1983, 0.879], ["Si", 0.29, 0.7364, 0.8832], ["O", 0.6144, 0.8154, 0.6376], ["O", 0.6341, 0.6756, 0.9126], ["O", 0.3105, 0.1851, 0.6327], ["Si", 0.8951, 0.0429, 0.7801], ["O", 0.0048, 0.8193, 0.9089], ["O", 0.6683, 0.3348, 0.9592], ["Dy", 0.6366, 0.3396, 0.8147], ["Si", 0.2692, 0.0864, 0.6599], ["Si", 0.6401, 0.0325, 0.8042], ["O", 0.4943, 0.5713, 0.8635], ["O", 0.8229, 0.4536, 0.9047], ["O", 0.5087, 0.9613, 0.7834], ["O", 0.5653, 0.3841, 0.8938], ["O", 0.1425, 0.3519, 0.6344], ["O", 0.8424, 0.6619, 0.6304], ["O", 0.836, 0.6675, 0.9567], ["O", 0.2979, 0.9653, 0.7623], ["O", 0.1422, 0.081, 0.6777], ["O", 0.5348, 0.9919, 0.9607], ["O", 0.9655, 0.2109, 0.7808], ["Dy", 0.8279, 0.3048, 0.9366], ["O", 0.7137, 0.9967, 0.9196], ["Dy", 0.689, 0.0408, 0.875], ["O", 0.0122, 0.6622, 0.689], ["O", 0.9655, 0.8756, 0.8514], ["Dy", 0.3637, 0.3621, 0.8752], ["Dy", 0.1539, 0.9435, 0.8765], ["O", 0.1455, 0.6123, 0.8983], ["Si", 0.5649, 0.7053, 0.8838], ["O", 0.1592, 0.1309, 0.8422], ["Dy", 0.6567, 0.1728, 0.6688], ["Dy", 0.3033, 0.8365, 0.8078], ["Si", 0.6955, 0.5385, 0.6453], ["Dy", 0.6414, 0.5037, 0.9349], ["O", 0.8244, 0.1721, 0.6402], ["O", 0.8994, 0.6252, 0.7519], ["O", 0.684, 0.8534, 0.9637], ["Si", 0.9167, 0.3119, 0.7956], ["O", 0.2558, 0.1533, 0.7893], ["O", 0.551, 0.5241, 0.6341], ["O", 0.9736, 0.9931, 0.8018], ["O", 0.2116, 0.8483, 0.9587], ["O", 0.3389, 0.1787, 0.7339], ["Si", 0.2977, 0.6823, 0.7186], ["Dy", 0.399, 0.0448, 0.9309], ["Dy", 0.0492, 0.6839, 0.9338], ["O", 0.4101, 0.1483, 0.68], ["O", 0.2895, 0.1296, 0.9021], ["Dy", 0.6127, 0.7664, 0.6809], ["O", 0.8457, 0.4029, 0.7012], ["O", 0.3808, 0.7327, 0.7477], ["Si", 0.1319, 0.4894, 0.6444], ["O", 0.9847, 0.8563, 0.716], ["O", 0.6936, 0.8505, 0.8725], ["O", 0.9906, 0.3854, 0.8244], ["O", 0.8948, 0.9954, 0.7477], ["O", 0.3323, 0.6231, 0.9594], ["Dy", 0.8467, 0.8689, 0.9235], ["O", 0.0895, 0.456, 0.6776], ["Dy", 0.9829, 0.8279, 0.6664], ["O", 0.8486, 0.9546, 0.69], ["O", 0.7308, 0.6256, 0.6753], ["O", 0.9845, 0.485, 0.9595], ["Dy", 0.1132, 0.7907, 0.7389]]}, "structure_after_r2scan": {"lattice_angstrom": [[9.567, 5.524, 0.0], [-9.567, 5.524, 0.0], [0.0, 0.0, 47.064]], "sites_fractional": [["Ga", 0.9949, 0.5014, 0.5934], ["Ga", 0.1726, 0.8444, 0.5967], ["Ga", 0.9906, 0.9965, 0.5952], ["Ga", 0.1638, 0.3321, 0.5945], ["Ga", 0.328, 0.6641, 0.596], ["Ga", 0.3323, 0.1719, 0.5943], ["Ga", 0.5055, 0.5054, 0.5965], ["Ga", 0.6563, 0.8325, 0.6008], ["Ga", 0.5037, 0.0082, 0.5975], ["Ga", 0.6675, 0.3394, 0.5977], ["Ga", 0.8359, 0.6718, 0.5918], ["Ga", 0.8325, 0.1693, 0.6001], ["N", 0.1657, 0.6739, 0.5828], ["N", 0.3365, 0.0056, 0.5826], ["N", 0.1604, 0.1651, 0.582], ["N", 0.335, 0.5006, 0.5832], ["N", 0.493, 0.8347, 0.5837], ["N", 0.5017, 0.3373, 0.5825], ["N", 0.6678, 0.6754, 0.5822], ["N", 0.8231, 0.9996, 0.584], ["N", 0.6701, 0.1743, 0.5842], ["N", 0.8296, 0.5, 0.5809], ["N", 0.0062, 0.8384, 0.5819], ["N", 0.9965, 0.332, 0.5819], ["Ga", 0.167, 0.6684, 0.541], ["Ga", 0.3342, 0.0002, 0.5411], ["Ga", 0.1654, 0.1663, 0.5407], ["Ga", 0.3341, 0.5002, 0.5412], ["Ga", 0.4999, 0.8339, 0.542], ["Ga", 0.5013, 0.3344, 0.5411], ["Ga", 0.666, 0.6689, 0.5411], ["Ga", 0.8302, 0.9998, 0.5422], ["Ga", 0.6682, 0.1683, 0.5421], ["Ga", 0.8321, 0.4987, 0.5401], ["Ga", 0.002, 0.8347, 0.5404], ["Ga", 0.9983, 0.3315, 0.541], ["N", 0.0, 0.5, 0.5274], ["N", 0.1667, 0.8333, 0.5274], ["N", 0.0, 0.0, 0.5274], ["N", 0.1667, 0.3333, 0.5274], ["N", 0.3333, 0.6667, 0.5274], ["N", 0.3333, 0.1667, 0.5274], ["N", 0.5, 0.5, 0.5274], ["N", 0.6667, 0.8333, 0.5274], ["N", 0.5, 0.0, 0.5274], ["N", 0.6667, 0.3333, 0.5274], ["N", 0.8333, 0.6667, 0.5274], ["N", 0.8333, 0.1667, 0.5274], ["Ga", 0.0, 0.5, 0.4858], ["Ga", 0.1667, 0.8333, 0.4858], ["Ga", 0.0, 0.0, 0.4858], ["Ga", 0.1667, 0.3333, 0.4858], ["Ga", 0.3333, 0.6667, 0.4858], ["Ga", 0.3333, 0.1667, 0.4858], ["Ga", 0.5, 0.5, 0.4858], ["Ga", 0.6667, 0.8333, 0.4858], ["Ga", 0.5, 0.0, 0.4858], ["Ga", 0.6667, 0.3333, 0.4858], ["Ga", 0.8333, 0.6667, 0.4858], ["Ga", 0.8333, 0.1667, 0.4858], ["N", 0.1667, 0.6667, 0.4722], ["N", 0.3333, 1.0, 0.4722], ["N", 0.1667, 0.1667, 0.4722], ["N", 0.3333, 0.5, 0.4722], ["N", 0.5, 0.8333, 0.4722], ["N", 0.5, 0.3333, 0.4722], ["N", 0.6667, 0.6667, 0.4722], ["N", 0.8333, 1.0, 0.4722], ["N", 0.6667, 0.1667, 0.4722], ["N", 0.8333, 0.5, 0.4722], ["N", 0.0, 0.8333, 0.4722], ["N", 1.0, 0.3333, 0.4722], ["Ga", 0.1667, 0.6667, 0.4306], ["Ga", 0.3333, 1.0, 0.4306], ["Ga", 0.1667, 0.1667, 0.4306], ["Ga", 0.3333, 0.5, 0.4306], ["Ga", 0.5, 0.8333, 0.4306], ["Ga", 0.5, 0.3333, 0.4306], ["Ga", 0.6667, 0.6667, 0.4306], ["Ga", 0.8333, 1.0, 0.4306], ["Ga", 0.6667, 0.1667, 0.4306], ["Ga", 0.8333, 0.5, 0.4306], ["Ga", 0.0, 0.8333, 0.4306], ["Ga", 1.0, 0.3333, 0.4306], ["N", 0.0, 0.5, 0.417], ["N", 0.1667, 0.8333, 0.417], ["N", 0.0, 0.0, 0.417], ["N", 0.1667, 0.3333, 0.417], ["N", 0.3333, 0.6667, 0.417], ["N", 0.3333, 0.1667, 0.417], ["N", 0.5, 0.5, 0.417], ["N", 0.6667, 0.8333, 0.417], ["N", 0.5, 0.0, 0.417], ["N", 0.6667, 0.3333, 0.417], ["N", 0.8333, 0.6667, 0.417], ["N", 0.8333, 0.1667, 0.417], ["Ga", 0.0, 0.5, 0.3754], ["Ga", 0.1667, 0.8333, 0.3754], ["Ga", 0.0, 0.0, 0.3754], ["Ga", 0.1667, 0.3333, 0.3754], ["Ga", 0.3333, 0.6667, 0.3754], ["Ga", 0.3333, 0.1667, 0.3754], ["Ga", 0.5, 0.5, 0.3754], ["Ga", 0.6667, 0.8333, 0.3754], ["Ga", 0.5, 0.0, 0.3754], ["Ga", 0.6667, 0.3333, 0.3754], ["Ga", 0.8333, 0.6667, 0.3754], ["Ga", 0.8333, 0.1667, 0.3754], ["N", 0.1667, 0.6667, 0.3618], ["N", 0.3333, 1.0, 0.3618], ["N", 0.1667, 0.1667, 0.3618], ["N", 0.3333, 0.5, 0.3618], ["N", 0.5, 0.8333, 0.3618], ["N", 0.5, 0.3333, 0.3618], ["N", 0.6667, 0.6667, 0.3618], ["N", 0.8333, 1.0, 0.3618], ["N", 0.6667, 0.1667, 0.3618], ["N", 0.8333, 0.5, 0.3618], ["N", 0.0, 0.8333, 0.3618], ["N", 1.0, 0.3333, 0.3618], ["H", 0.3333, 1.0, 0.3402], ["H", 0.1667, 0.1667, 0.3402], ["H", 0.3333, 0.5, 0.3402], ["H", 0.5, 0.8333, 0.3402], ["H", 0.6667, 0.6667, 0.3402], ["H", 0.6667, 0.1667, 0.3402], ["H", 0.8333, 0.5, 0.3402], ["H", 0.0, 0.8333, 0.3402], ["H", 1.0, 0.3333, 0.3402], ["Ga", 0.9995, 0.497, 0.9983], ["Ga", 0.1751, 0.8357, 0.9972], ["Ga", 0.9995, 0.9963, 0.998], ["Ga", 0.1682, 0.331, 0.0029], ["Ga", 0.3334, 0.6603, 0.9981], ["Ga", 0.336, 0.1643, 0.9995], ["Ga", 0.4997, 0.4973, 0.0034], ["Ga", 0.669, 0.8286, 0.0026], ["Ga", 0.5031, 0.9964, 0.0011], ["Ga", 0.6672, 0.3321, 0.9986], ["Ga", 0.837, 0.6653, 0.9963], ["Ga", 0.8332, 0.1609, 0.0037], ["N", 0.1683, 0.6642, 0.0118], ["N", 0.338, 0.9987, 0.0134], ["N", 0.1672, 0.1618, 0.0135], ["N", 0.3339, 0.499, 0.0154], ["N", 0.4985, 0.8271, 0.0135], ["N", 0.5015, 0.3302, 0.0138], ["N", 0.6716, 0.6634, 0.0135], ["N", 0.8365, 0.9961, 0.0152], ["N", 0.6666, 0.166, 0.0142], ["N", 0.8342, 0.4994, 0.0125], ["N", 0.0038, 0.8308, 0.0115], ["N", 0.0, 0.3315, 0.0136], ["Ga", 0.167, 0.6666, 0.0539], ["Ga", 0.3333, 0.9994, 0.0548], ["Ga", 0.1664, 0.165, 0.0549], ["Ga", 0.3334, 0.5009, 0.056], ["Ga", 0.4988, 0.8319, 0.0551], ["Ga", 0.5003, 0.332, 0.0551], ["Ga", 0.6687, 0.6664, 0.0552], ["Ga", 0.8348, 0.9995, 0.0559], ["Ga", 0.6659, 0.1672, 0.0554], ["Ga", 0.8334, 0.5005, 0.0541], ["Ga", 0.0004, 0.8326, 0.0536], ["Ga", 0.0002, 0.3343, 0.0554], ["N", 0.0, 0.5, 0.0688], ["N", 0.1667, 0.8333, 0.0688], ["N", 0.0, 0.0, 0.0688], ["N", 0.1667, 0.3333, 0.0688], ["N", 0.3333, 0.6667, 0.0688], ["N", 0.3333, 0.1667, 0.0688], ["N", 0.5, 0.5, 0.0688], ["N", 0.6667, 0.8333, 0.0688], ["N", 0.5, 0.0, 0.0688], ["N", 0.6667, 0.3333, 0.0688], ["N", 0.8333, 0.6667, 0.0688], ["N", 0.8333, 0.1667, 0.0688], ["Ga", 0.0, 0.5, 0.1104], ["Ga", 0.1667, 0.8333, 0.1104], ["Ga", 0.0, 0.0, 0.1104], ["Ga", 0.1667, 0.3333, 0.1104], ["Ga", 0.3333, 0.6667, 0.1104], ["Ga", 0.3333, 0.1667, 0.1104], ["Ga", 0.5, 0.5, 0.1104], ["Ga", 0.6667, 0.8333, 0.1104], ["Ga", 0.5, 0.0, 0.1104], ["Ga", 0.6667, 0.3333, 0.1104], ["Ga", 0.8333, 0.6667, 0.1104], ["Ga", 0.8333, 0.1667, 0.1104], ["N", 0.1667, 0.6667, 0.124], ["N", 0.3333, 1.0, 0.124], ["N", 0.1667, 0.1667, 0.124], ["N", 0.3333, 0.5, 0.124], ["N", 0.5, 0.8333, 0.124], ["N", 0.5, 0.3333, 0.124], ["N", 0.6667, 0.6667, 0.124], ["N", 0.8333, 1.0, 0.124], ["N", 0.6667, 0.1667, 0.124], ["N", 0.8333, 0.5, 0.124], ["N", 0.0, 0.8333, 0.124], ["N", 1.0, 0.3333, 0.124], ["Ga", 0.1667, 0.6667, 0.1656], ["Ga", 0.3333, 1.0, 0.1656], ["Ga", 0.1667, 0.1667, 0.1656], ["Ga", 0.3333, 0.5, 0.1656], ["Ga", 0.5, 0.8333, 0.1656], ["Ga", 0.5, 0.3333, 0.1656], ["Ga", 0.6667, 0.6667, 0.1656], ["Ga", 0.8333, 1.0, 0.1656], ["Ga", 0.6667, 0.1667, 0.1656], ["Ga", 0.8333, 0.5, 0.1656], ["Ga", 0.0, 0.8333, 0.1656], ["Ga", 1.0, 0.3333, 0.1656], ["N", 0.0, 0.5, 0.1792], ["N", 0.1667, 0.8333, 0.1792], ["N", 0.0, 0.0, 0.1792], ["N", 0.1667, 0.3333, 0.1792], ["N", 0.3333, 0.6667, 0.1792], ["N", 0.3333, 0.1667, 0.1792], ["N", 0.5, 0.5, 0.1792], ["N", 0.6667, 0.8333, 0.1792], ["N", 0.5, 0.0, 0.1792], ["N", 0.6667, 0.3333, 0.1792], ["N", 0.8333, 0.6667, 0.1792], ["N", 0.8333, 0.1667, 0.1792], ["Ga", 0.0, 0.5, 0.2207], ["Ga", 0.1667, 0.8333, 0.2207], ["Ga", 0.0, 0.0, 0.2207], ["Ga", 0.1667, 0.3333, 0.2207], ["Ga", 0.3333, 0.6667, 0.2207], ["Ga", 0.3333, 0.1667, 0.2207], ["Ga", 0.5, 0.5, 0.2207], ["Ga", 0.6667, 0.8333, 0.2207], ["Ga", 0.5, 0.0, 0.2207], ["Ga", 0.6667, 0.3333, 0.2207], ["Ga", 0.8333, 0.6667, 0.2207], ["Ga", 0.8333, 0.1667, 0.2207], ["N", 0.1667, 0.6667, 0.2343], ["N", 0.3333, 1.0, 0.2343], ["N", 0.1667, 0.1667, 0.2343], ["N", 0.3333, 0.5, 0.2343], ["N", 0.5, 0.8333, 0.2343], ["N", 0.5, 0.3333, 0.2343], ["N", 0.6667, 0.6667, 0.2343], ["N", 0.8333, 1.0, 0.2343], ["N", 0.6667, 0.1667, 0.2343], ["N", 0.8333, 0.5, 0.2343], ["N", 0.0, 0.8333, 0.2343], ["N", 1.0, 0.3333, 0.2343], ["H", 0.3333, 1.0, 0.256], ["H", 0.1667, 0.1667, 0.256], ["H", 0.3333, 0.5, 0.256], ["H", 0.5, 0.8333, 0.256], ["H", 0.6667, 0.6667, 0.256], ["H", 0.6667, 0.1667, 0.256], ["H", 0.8333, 0.5, 0.256], ["H", 0.0, 0.8333, 0.256], ["H", 1.0, 0.3333, 0.256], ["O", 0.584, 0.9457, 0.6895], ["Dy", 0.9902, 0.4435, 0.8662], ["Si", 0.9389, 0.5659, 0.7811], ["O", 0.9608, 0.9645, 0.6332], ["O", 0.283, 0.9907, 0.8287], ["O", 0.1308, 0.5644, 0.723], ["O", 0.5701, 0.99, 0.8339], ["O", 0.1372, 0.334, 0.8723], ["O", 0.9969, 0.0035, 0.9591], ["O", 0.7194, 0.7294, 0.7231], ["O", 0.5722, 0.1609, 0.7162], ["Si", 0.4648, 0.2148, 0.7076], ["O", 0.2952, 0.8706, 0.8973], ["Si", 0.8644, 0.8761, 0.721], ["O", 0.9143, 0.0895, 0.8505], ["O", 0.7194, 0.313, 0.8557], ["O", 0.1003, 0.6969, 0.7854], ["O", 0.3889, 0.6498, 0.6915], ["O", 0.2495, 0.7207, 0.8494], ["Si", 0.3363, 0.4819, 0.9499], ["Dy", 0.9941, 0.1271, 0.6609], ["O", 0.5119, 0.2198, 0.7767], ["O", 0.4304, 0.7346, 0.8918], ["O", 0.0051, 0.4908, 0.6316], ["Dy", 0.1767, 0.17, 0.936], ["Si", 0.9853, 0.0023, 0.8354], ["O", 0.2778, 0.6262, 0.6356], ["Si", 0.6694, 0.3245, 0.8873], ["O", 0.8898, 0.2375, 0.8901], ["Si", 0.2862, 0.1353, 0.8207], ["O", 0.1953, 0.3453, 0.9639], ["O", 0.6127, 0.1737, 0.9041], ["O", 0.4801, 0.4925, 0.9641], ["Si", 0.3578, 0.1305, 0.7636], ["O", 0.7333, 0.9644, 0.7912], ["O", 0.2088, 0.8982, 0.6423], ["Dy", 0.3973, 0.8358, 0.6609], ["Si", 0.6731, 0.9834, 0.9518], ["O", 0.8035, 0.1324, 0.9646], ["O", 0.5524, 0.3761, 0.6999], ["O", 0.2973, 0.8146, 0.7053], ["O", 0.9407, 0.4216, 0.7729], ["O", 0.686, 0.3765, 0.6385], ["O", 0.3337, 0.4155, 0.9191], ["Dy", 0.7559, 0.5307, 0.7148], ["O", 0.0108, 0.0828, 0.9012], ["O", 0.741, 0.2003, 0.8004], ["O", 0.5132, 0.0285, 0.6363], ["O", 0.4225, 0.2727, 0.8332], ["Si", 0.0091, 0.5021, 0.697], ["O", 0.3357, 0.1526, 0.9607], ["Dy", 0.4919, 0.9518, 0.7352], ["O", 0.8214, 0.5253, 0.8049], ["Si", 0.0002, 0.1879, 0.879], ["Si", 0.2848, 0.7286, 0.8833], ["O", 0.596, 0.8067, 0.638], ["O", 0.6334, 0.6741, 0.912], ["O", 0.319, 0.1797, 0.6322], ["Si", 0.891, 0.0322, 0.7792], ["O", 0.0037, 0.8165, 0.9086], ["O", 0.6672, 0.334, 0.9591], ["Dy", 0.6348, 0.3322, 0.8138], ["Si", 0.2699, 0.0635, 0.6561], ["Si", 0.6367, 0.0259, 0.8029], ["O", 0.4869, 0.5649, 0.8636], ["O", 0.8176, 0.4439, 0.9033], ["O", 0.5046, 0.9566, 0.7822], ["O", 0.5612, 0.3786, 0.893], ["O", 0.1434, 0.3402, 0.6341], ["O", 0.8468, 0.6541, 0.6302], ["O", 0.8333, 0.665, 0.9562], ["O", 0.3015, 0.9629, 0.7577], ["O", 0.1403, 0.0484, 0.6745], ["O", 0.5318, 0.9887, 0.9608], ["O", 0.9634, 0.2003, 0.7804], ["Dy", 0.8239, 0.3028, 0.9366], ["O", 0.7071, 0.9891, 0.919], ["Dy", 0.6836, 0.0359, 0.8743], ["O", 0.0027, 0.6438, 0.69], ["O", 0.9644, 0.869, 0.8513], ["Dy", 0.3589, 0.3547, 0.8741], ["Dy", 0.1532, 0.9389, 0.876], ["O", 0.1385, 0.6026, 0.8975], ["Si", 0.5595, 0.7004, 0.8836], ["O", 0.1564, 0.124, 0.8405], ["Dy", 0.666, 0.1666, 0.669], ["Dy", 0.3039, 0.829, 0.808], ["Si", 0.6993, 0.5308, 0.645], ["Dy", 0.6374, 0.5001, 0.9339], ["O", 0.8311, 0.1632, 0.6403], ["O", 0.8993, 0.6108, 0.751], ["O", 0.6827, 0.8515, 0.9638], ["Si", 0.9166, 0.3024, 0.7955], ["O", 0.2546, 0.1425, 0.7871], ["O", 0.5576, 0.5235, 0.6341], ["O", 0.9659, 0.9806, 0.8015], ["O", 0.2087, 0.8464, 0.9586], ["O", 0.348, 0.186, 0.7318], ["Si", 0.3016, 0.67, 0.7168], ["Dy", 0.3944, 0.0385, 0.9308], ["Dy", 0.0508, 0.6823, 0.9331], ["O", 0.3994, 0.1106, 0.6788], ["O", 0.287, 0.1245, 0.9018], ["Dy", 0.6182, 0.7514, 0.681], ["O", 0.8482, 0.3828, 0.7004], ["O", 0.3785, 0.7242, 0.7464], ["Si", 0.1334, 0.4783, 0.644], ["O", 0.9941, 0.8497, 0.7163], ["O", 0.6837, 0.8448, 0.8711], ["O", 0.9874, 0.3712, 0.8248], ["O", 0.8928, 0.9843, 0.7469], ["O", 0.3325, 0.6205, 0.9593], ["Dy", 0.8465, 0.8653, 0.9241], ["O", 0.0949, 0.4466, 0.6773], ["Dy", 0.9805, 0.8141, 0.6661], ["O", 0.8546, 0.9386, 0.6894], ["O", 0.7377, 0.6202, 0.6749], ["O", 0.9814, 0.4833, 0.9592], ["Dy", 0.1172, 0.7746, 0.7375]]}, "definitions": "The barrier for holes is the channel's valence edge less the insulator's, and that for electrons is the insulator's conduction edge less the channel's. By our own rule, the glass's valence edge passes over one filled level for every 20 anions, which in oxides usually puts it 0.2 to 0.7 eV under the highest, and with nitrogen can put it further. Its conduction edge passes over up to as many empty levels that are spread over fewer than ten atoms.", "run_times": ["r²SCAN and HSE06 on the channel's crystal in our DFT code (4 atoms): 11 s on 16 vCPUs (Intel Xeon).", "melt, quench and vibrations of the glass with PET-MAD, 6 runs (110 atoms): 1,764 to 3,794 s each on 4 vCPUs (AMD EPYC).", "r²SCAN relaxation of the glass in our DFT code, 6 runs (110 atoms): 126 to 556 s each on 16 vCPUs (AMD EPYC, Intel Xeon).", "levels of the glass in our DFT code, once with HSE06 and twice with dielectric-dependent PBE0, 6 runs (110 atoms): 210 to 660 s each on 16 vCPUs (AMD EPYC, Intel Xeon).", "melt and quench of the insulator on the channel with PET-MAD, 10 runs (287 atoms): 1,273 to 1,642 s each on 16 vCPUs (AMD EPYC, Intel Xeon).", "r²SCAN relaxation of the stack in our DFT code, 10 runs (377 atoms): 651 to 1,443 s each on 16 vCPUs (Intel Xeon)."]}